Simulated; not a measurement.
{"formula": "Al4V2O9", "space_group": "P-3c1", "property": "infrared spectrum", "method": {"name": "r²SCAN+U (U = 1 eV on V), from the harmonic vibrations at Γ and the Born charges, with those charges from Berry phases, and with the electronic permittivity in HSE06", "program": "dft", "known_error": "In our tests of r²SCAN on 200 measured infrared and Raman lines of 41 crystals, half of the frequencies were within 1.6% and nine in ten within 7%, soft ones worst, but no intensity was compared with a measurement; none of those tests was on a magnet."}, "notes": ["In our tests HSE06's electronic permittivity was 5% below the measured one in MnO, and 7 to 25% below PBEsol+U's in four oxides.", "By symmetry, the optical modes are 7A1g + 15Eg, seen in Raman spectra alone; 7A2u + 14Eu, seen in infrared spectra alone; and 7A1u + 8A2g, seen in neither.", "Only a few kinds of bond are examined in naming a mode's motion, so it may also stretch others.", "The magnetic order has less symmetry than the atoms, and the modes are averaged over its domains, so any splitting that it causes is left out.", "The lines are at their harmonic, transverse frequencies. Stability away from Γ wasn't calculated. Intensities are areas, averaged over directions and for a mole of the formula as it's written. A relative one has the largest as 100, and is null where symmetry forbids the line. Brackets give the direction of the field that is absorbed. Only the main shares of the kinetic energy are given.", "The remaining notes are on the crystal's structure and ground state.", "In our tests on oxides, the gap in r²SCAN with a U missed measured ones by 0.5 eV on average, and was about as often too wide as too narrow.", "r²SCAN+U can choose the wrong magnetic order, or give one to a crystal that really has none."], "caution": "Some of these results are doubtful; see the notes after them.", "structure": {"cell": {"a": 4.873, "c": 13.247}, "sites": [["Al", "4d", "1/3", "2/3", 0.018], ["Al", "4d", "1/3", "2/3", 0.3158], ["V", "4c", 0, 0, 0.1458], ["O", "6f", 0.3191, 0, 0.25], ["O", "12g", 0.027, 0.3766, 0.9185]], "relaxed_in": "r²SCAN+U (U = 1 eV on V)", "starting_structure": "a calculated one from the Alexandria database"}, "values": {"infrared_active_lines": 21, "strongest_line_cm-1": 534, "its_intensity_km_per_mol": 3844, "total_intensity_km_per_mol": 14412, "highest_polar_longitudinal_frequency_cm-1": 847, "lines": [{"frequency_cm-1": 83, "symmetry": "Eu (⊥ c)", "relative_intensity": 11, "raman_active": false, "kinetic_energy": "O 54%, V 25%, Al 21%"}, {"frequency_cm-1": 98, "symmetry": "Eg", "relative_intensity": null, "raman_active": true, "kinetic_energy": "V 42%, O 31%, Al 26%"}, {"frequency_cm-1": 184, "symmetry": "Eu (⊥ c)", "relative_intensity": 29, "raman_active": false, "kinetic_energy": "O 62%, Al 31%"}, {"frequency_cm-1": 215, "symmetry": "A2g", "relative_intensity": null, "raman_active": false, "kinetic_energy": "V 76%, O 22%"}, {"frequency_cm-1": 221, "symmetry": "Eg", "relative_intensity": null, "raman_active": true, "kinetic_energy": "V 44%, O 43%"}, {"frequency_cm-1": 237, "symmetry": "A1u", "relative_intensity": null, "raman_active": false, "kinetic_energy": "O 51%, Al 47%"}, {"frequency_cm-1": 243, "symmetry": "A2u (∥ c)", "relative_intensity": 3, "raman_active": false, "kinetic_energy": "V 62%, Al 25%"}, {"frequency_cm-1": 278, "symmetry": "Eu (⊥ c)", "relative_intensity": 4, "raman_active": false, "kinetic_energy": "O 48%, Al 41%", "motion": "stretches Al–O"}, {"frequency_cm-1": 278, "symmetry": "A2g", "relative_intensity": null, "raman_active": false, "kinetic_energy": "Al 78%"}, {"frequency_cm-1": 286, "symmetry": "Eg", "relative_intensity": null, "raman_active": true, "kinetic_energy": "O 65%, Al 29%"}, {"frequency_cm-1": 294, "symmetry": "A1g", "relative_intensity": null, "raman_active": true, "kinetic_energy": "Al 67%, V 29%"}, {"frequency_cm-1": 310, "symmetry": "A1u", "relative_intensity": null, "raman_active": false, "kinetic_energy": "V 73%, Al 19%"}, {"frequency_cm-1": 320, "symmetry": "Eg", "relative_intensity": null, "raman_active": true, "kinetic_energy": "O 47%, V 33%, Al 20%"}, {"frequency_cm-1": 329, "symmetry": "Eu (⊥ c)", "relative_intensity": 0, "raman_active": false, "kinetic_energy": "V 43%, O 38%, Al 19%"}, {"frequency_cm-1": 352, "symmetry": "Eg", "relative_intensity": null, "raman_active": true, "kinetic_energy": "O 91%"}, {"frequency_cm-1": 360, "symmetry": "A2u (∥ c)", "relative_intensity": 47, "raman_active": false, "kinetic_energy": "O 56%, Al 43%", "motion": "stretches Al–O"}, {"frequency_cm-1": 367, "symmetry": "Eu (⊥ c)", "relative_intensity": 19, "raman_active": false, "kinetic_energy": "O 71%, Al 28%"}, {"frequency_cm-1": 367, "symmetry": "A1g", "relative_intensity": null, "raman_active": true, "kinetic_energy": "Al 49%, V 46%"}, {"frequency_cm-1": 370, "symmetry": "Eg", "relative_intensity": null, "raman_active": true, "kinetic_energy": "O 64%, V 21%, Al 15%"}, {"frequency_cm-1": 372, "symmetry": "A2g", "relative_intensity": null, "raman_active": false, "kinetic_energy": "Al 89%"}, {"frequency_cm-1": 395, "symmetry": "Eu (⊥ c)", "relative_intensity": 0, "raman_active": false, "kinetic_energy": "O 61%, Al 27%"}, {"frequency_cm-1": 401, "symmetry": "Eu (⊥ c)", "relative_intensity": 23, "raman_active": false, "kinetic_energy": "V 44%, O 30%, Al 26%"}, {"frequency_cm-1": 408, "symmetry": "Eg", "relative_intensity": null, "raman_active": true, "kinetic_energy": "Al 46%, O 45%"}, {"frequency_cm-1": 419, "symmetry": "Eg", "relative_intensity": null, "raman_active": true, "kinetic_energy": "Al 53%, O 28%, V 19%"}, {"frequency_cm-1": 428, "symmetry": "A2u (∥ c)", "relative_intensity": 20, "raman_active": false, "kinetic_energy": "O 62%, Al 37%"}, {"frequency_cm-1": 433, "symmetry": "Eu (⊥ c)", "relative_intensity": 0, "raman_active": false, "kinetic_energy": "Al 54%, O 28%, V 18%"}, {"frequency_cm-1": 437, "symmetry": "A1g", "relative_intensity": null, "raman_active": true, "kinetic_energy": "O 67%, Al 26%"}, {"frequency_cm-1": 437, "symmetry": "A1u", "relative_intensity": null, "raman_active": false, "kinetic_energy": "O 62%, Al 37%"}, {"frequency_cm-1": 441, "symmetry": "Eg", "relative_intensity": null, "raman_active": true, "kinetic_energy": "O 76%, Al 19%"}, {"frequency_cm-1": 459, "symmetry": "Eu (⊥ c)", "relative_intensity": 2, "raman_active": false, "kinetic_energy": "O 57%, Al 42%", "motion": "stretches Al–O"}, {"frequency_cm-1": 469, "symmetry": "A2g", "relative_intensity": null, "raman_active": false, "kinetic_energy": "O 94%"}, {"frequency_cm-1": 470, "symmetry": "A1g", "relative_intensity": null, "raman_active": true, "kinetic_energy": "Al 49%, O 43%"}, {"frequency_cm-1": 484, "symmetry": "Eu (⊥ c)", "relative_intensity": 57, "raman_active": false, "kinetic_energy": "O 61%, Al 32%", "motion": "stretches Al–O"}, {"frequency_cm-1": 505, "symmetry": "A2g", "relative_intensity": null, "raman_active": false, "kinetic_energy": "O 97%"}, {"frequency_cm-1": 508, "symmetry": "Eg", "relative_intensity": null, "raman_active": true, "kinetic_energy": "Al 55%, O 39%", "motion": "stretches Al–O"}, {"frequency_cm-1": 524, "symmetry": "Eg", "relative_intensity": null, "raman_active": true, "kinetic_energy": "Al 58%, O 34%", "motion": "stretches Al–O"}, {"frequency_cm-1": 531, "symmetry": "Eg", "relative_intensity": null, "raman_active": true, "kinetic_energy": "O 58%, Al 41%", "motion": "stretches Al–O"}, {"frequency_cm-1": 534, "symmetry": "Eu (⊥ c)", "relative_intensity": 100, "raman_active": false, "kinetic_energy": "O 78%, Al 20%", "motion": "stretches Al–O and V–O"}, {"frequency_cm-1": 548, "symmetry": "A2u (∥ c)", "relative_intensity": 1, "raman_active": false, "kinetic_energy": "O 70%, Al 24%"}, {"frequency_cm-1": 550, "symmetry": "A1u", "relative_intensity": null, "raman_active": false, "kinetic_energy": "Al 57%, O 26%, V 17%"}, {"frequency_cm-1": 554, "symmetry": "A2u (∥ c)", "relative_intensity": 44, "raman_active": false, "kinetic_energy": "O 88%", "motion": "stretches Al–O"}, {"frequency_cm-1": 582, "symmetry": "Eu (⊥ c)", "relative_intensity": 8, "raman_active": false, "kinetic_energy": "O 87%", "motion": "stretches Al–O"}, {"frequency_cm-1": 601, "symmetry": "A1g", "relative_intensity": null, "raman_active": true, "kinetic_energy": "O 96%", "motion": "stretches V–O"}, {"frequency_cm-1": 602, "symmetry": "Eg", "relative_intensity": null, "raman_active": true, "kinetic_energy": "O 84%, Al 15%", "motion": "stretches Al–O"}, {"frequency_cm-1": 606, "symmetry": "A1u", "relative_intensity": null, "raman_active": false, "kinetic_energy": "O 98%", "motion": "stretches V–O"}, {"frequency_cm-1": 609, "symmetry": "Eu (⊥ c)", "relative_intensity": 3, "raman_active": false, "kinetic_energy": "O 90%", "motion": "stretches Al–O"}, {"frequency_cm-1": 644, "symmetry": "A2g", "relative_intensity": null, "raman_active": false, "kinetic_energy": "O 96%", "motion": "stretches Al–O"}, {"frequency_cm-1": 648, "symmetry": "Eu (⊥ c)", "relative_intensity": 2, "raman_active": false, "kinetic_energy": "O 93%", "motion": "stretches Al–O"}, {"frequency_cm-1": 650, "symmetry": "A1g", "relative_intensity": null, "raman_active": true, "kinetic_energy": "O 98%", "motion": "stretches Al–O"}, {"frequency_cm-1": 667, "symmetry": "A2u (∥ c)", "relative_intensity": 0, "raman_active": false, "kinetic_energy": "O 98%", "motion": "stretches Al–O"}, {"frequency_cm-1": 680, "symmetry": "A1u", "relative_intensity": null, "raman_active": false, "kinetic_energy": "O 96%", "motion": "stretches Al–O"}, {"frequency_cm-1": 687, "symmetry": "Eg", "relative_intensity": null, "raman_active": true, "kinetic_energy": "O 97%", "motion": "stretches Al–O and V–O"}, {"frequency_cm-1": 700, "symmetry": "Eg", "relative_intensity": null, "raman_active": true, "kinetic_energy": "O 97%", "motion": "stretches Al–O and V–O"}, {"frequency_cm-1": 731, "symmetry": "A2g", "relative_intensity": null, "raman_active": false, "kinetic_energy": "O 98%", "motion": "stretches Al–O"}, {"frequency_cm-1": 763, "symmetry": "A1g", "relative_intensity": null, "raman_active": true, "kinetic_energy": "O 86%", "motion": "stretches Al–O and V–O"}, {"frequency_cm-1": 770, "symmetry": "A2u (∥ c)", "relative_intensity": 0, "raman_active": false, "kinetic_energy": "O 72%, Al 27%", "motion": "stretches Al–O"}, {"frequency_cm-1": 788, "symmetry": "A2g", "relative_intensity": null, "raman_active": false, "kinetic_energy": "O 72%, Al 19%", "motion": "stretches Al–O and V–O"}, {"frequency_cm-1": 813, "symmetry": "A1u", "relative_intensity": null, "raman_active": false, "kinetic_energy": "O 60%, Al 36%", "motion": "stretches Al–O"}]}, "ground_state": {"method": "r²SCAN+U", "program": "dft", "energy_above_hull_meV_per_atom": 36, "magnetic_order": "antiferromagnetic"}, "notes_on_the_results": {"notes": ["The Born charges, as means over directions and each element's atoms, are 3.18 for Al, 3.55 for V and −2.20 for O. A line's dipole needn't follow from the mean Born charges, since their principal values run from −3.19 to −1.56 for O.", "The polar mode at 83 cm⁻¹ is so soft that it would need more k-points than we allow."]}, "run_times": {"this_property": ["r²SCAN+U finite-difference Γ-point phonons with their ground state (60 atoms, 48 k-points, spin-polarised): 3.9 h on 16 vCPUs (AMD EPYC).", "r²SCAN+U single point with Berry-phase polarisation, 46 runs (60 atoms, 120 k-points, spin-polarised): 6.2 to 14 min each on 32 vCPUs (AMD EPYC), summing to 8.6 h.", "HSE06 single point (60 atoms, 16 k-points, spin-polarised): 30 min on 16 vCPUs (AMD EPYC).", "HSE06 DFPT permittivity and Born charges with their ground state (60 atoms, 16 k-points, spin-polarised): 2.3 h on 32 vCPUs (AMD EPYC).", "Together these used 419 vCPU-hours."]}}